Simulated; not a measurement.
{"formula": "YGe2NbO8", "space_group": "I-4m2", "property": "band gap under pressure", "method": {"name": "r²SCAN, from cells of slightly less and more volume with the shape and atoms relaxed, at 0 K", "program": "dft", "known_error": "In our tests of r²SCAN on nine mostly stiff crystals without moments, the gap's dE/d ln V was on average 1.0 eV from the measured one and its dE/dP 7 meV per GPa, though a soft crystal's error per GPa can be many times that."}, "notes": ["The remaining notes are on the crystal's structure and ground state.", "In a wide-gap oxide of Ti, V, Nb, Ta, Mo or W, the gap in r²SCAN is typically 0 to 15% below the measured edge of absorption, by our tests."], "structure": {"cell": {"a": 6.78, "c": 6.218}, "sites": [["Y", "2a", 0, 0, 0], ["Ge", "2b", 0, 0, 0.5], ["Ge", "2c", 0, 0.5, 0.25], ["Nb", "2d", 0, 0.5, 0.75], ["O", "8i", 0.1988, 0, 0.3193], ["O", "8i", 0.3242, 0, 0.9543]], "relaxed_in": "r²SCAN", "starting_structure": "a calculated one from the Alexandria database"}, "values": {"gap_slope_with_pressure_meV_per_GPa": 26.9, "gap_slope_with_log_volume_eV": -5.25, "least_direct_gap_slope_with_log_volume_eV": -5.92, "hydrostatic_bulk_modulus_GPa": 195}, "ground_state": {"method": "r²SCAN", "program": "dft", "energy_above_hull_meV_per_atom": 117, "band_gap_eV": 3.37, "magnetic_order": "none"}, "notes_on_the_results": {"notes": ["With 2% less and more volume (steps of 0.02 in ln V), and the shape and atoms relaxed, the pressure changes by +4.10 and −3.70 GPa, which is a bulk modulus of 195 GPa. Each 1% of volume changes a by 0.40% and c by 0.19%.", "The r²SCAN gap changes by +105 meV when squeezed and by −105 meV when stretched, so dE/d ln V is −5.25 eV and dE/dP is 26.9 meV per GPa.", "The least direct gap changes by +119 meV when squeezed and by −117 meV when stretched, so its dE/d ln V is −5.92 eV and its dE/dP is 30.3 meV per GPa."]}, "run_times": {"this_property": ["r²SCAN relaxation in a fixed cell, 5 runs (12 atoms, 256 k-points): from 7 s (1 step) to 11 s (3 steps) on 16 vCPUs (AMD EPYC), summing to 45 s.", "r²SCAN single point with band energies, 3 runs (12 atoms, 4×4×4 k-mesh, bands at 40 k-points): 7 to 11 s each on 4 vCPUs (AMD EPYC), summing to 26 s.", "Together these used 14 vCPU-minutes."]}}